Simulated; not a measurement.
{"formula": "NaAuIn2", "space_group": "Cmcm", "property": "Mössbauer parameters", "of": {"nucleus": "197Au"}, "method": {"name": "r²SCAN", "program": "dft", "known_error": "Those of linear gold(I) were 11 to 38% too small, and those of square-planar gold(III) up to 1.9 mm/s off, most of all where the measured one is near zero."}, "notes": ["Spin–orbit coupling is left out, which can move the gradients at and beside Au and In. In our tests it moved some heavy elements' by next to nothing, and Bi's in Bi₂Se₃ by over half.", "The line was fitted to shifts from −1.47 to +2.45 mm/s, so one outside that range may be further off."], "structure": {"cell": {"a": 4.487, "b": 10.437, "c": 7.905}, "sites": [["Na", "4c", 0, 0.0692, 0.25], ["Au", "4c", 0, 0.7837, 0.25], ["In", "8f", 0, 0.3605, 0.0522]], "relaxed_in": "r²SCAN", "starting_structure": "a calculated one from the Materials Project"}, "values": {"sites": {"Au": {"isomer_shift_mm_per_s": null, "quadrupole_splitting_mm_per_s": 1.65, "Vzz_1e21_V_per_m2": 15.6, "asymmetry": 0.01, "Vzz_axis": "along b (towards a neighbouring Na)"}}}, "ground_state": {"method": "r²SCAN", "program": "dft", "energy_above_hull_meV_per_atom": 0, "magnetic_order": "none"}, "notes_on_the_results": {"notes": ["The parameters are for atoms at rest. Velocities are for the γ ray of 77.3 keV. The splitting has the sign of eQVzz, for the ground level's tabulated quadrupole moment Q of +547 mb (Stone, IAEA, INDC(NDS)-0833, 2021).", "At Au the isomer shift comes out as +3.93 mm/s.", "By Löwdin's projections in the DFT code, Au's d orbitals hold 9.66 electrons, and dxy + dx²−y² − (dxz + dyz)/2 − dz² is −0.07, with z along the axis of Vzz. These counts move charge from anions to cations, so they compare only between sites with like neighbours, and to about 0.03 electron. A positive imbalance makes Vzz more positive, but uneven p orbitals, which aren't counted, often outweigh it.", "The isomer shift is against a source in Pt, from the density at the nucleus by a straight line that is fitted to the measured shifts of 12 sites. It misses those by nearly a fifth of their range, so the shift isn't given as a value."]}, "run_times": {"this_property": ["r²SCAN single point with electric field gradients (8 atoms, 2,240 k-points): 2.5 min on 4 vCPUs (Intel Xeon).", "r²SCAN single point with electric field gradients on a coarser k-mesh as a check (8 atoms, 1,024 k-points): 47 s on 4 vCPUs (Intel Xeon).", "r²SCAN single point (8 atoms, 540 k-points): 18 s on 4 vCPUs (AMD EPYC).", "Together these used 14 vCPU-minutes."]}}